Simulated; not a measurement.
{"molecule": "Cr(CO)5(N2)", "what": "How pentacarbonyl(dinitrogen)chromium ionises, takes up an electron and breaks into ions, in the gas", "formula": "C5CrN2O5", "ligands": {"CO": "carbonyl", "N2": "dinitrogen"}, "about": "Each species is calculated as one molecule in vacuum, in its lowest form found. Molecules are chosen to fill series, and some have never been made.", "series": ["The ions of M(CO)5(N2), in the gas", "The ions of Cr(CO)5L (L neutral), in the gas", "Ions by the loss of CO from M(CO)5(N2), in the gas", "Ions by the loss of CO from Cr(CO)5L (L neutral), in the gas", "Ions by the loss of N2 from M(CO)5(N2), in the gas", "Ions by the loss of L from Cr(CO)5L (L neutral), in the gas"], "method": {"program": "PySCF 2.15.1, with density fitting. Our own code converges most of its orbitals, by direct minimisation, moves the atoms, and does some of its sums in a faster order.", "structures": "Relaxed in ωB97X-D3(BJ) and def2-TZVP (def2-SVP on C and H past 12 atoms), with core potentials beyond Kr, and with diffuse s and p functions for an anion. Differences of its forces gave the harmonic vibrations. Hirshfeld's charges and spins rest on spherical, spin-restricted Hartree–Fock atoms in their ground configurations, with fractional fillings.", "search": "A neutral's shapes, conformers and spins were searched with the learned potential OrbMol-v2, and then with DFT. Each ion was relaxed in its likely spins, first in def2-SVP, from the neutral's structure, from forms that the potential proposed and, with up to 8 atoms, from stretched and bent ones. It's the lowest form that any start reached, even if its bonds changed. Other isomers weren't searched for, and may lie lower.", "energies": "Differences of single points on those structures, with all electrons and scalar relativity (X2C), in x2c-TZVPPall with diffuse s, p and d functions (on H, x2c-TZVPall with a diffuse s). Each electronic state is the lowest found in ωB97X-D3(BJ), and the other methods start from it. Open shells are unrestricted, and so is a singlet where that was found to lower it. The main method is ωB97M-V, whose VV10 term is added after convergence, and B2GP-PLYP is a double hybrid. Each species has the spin that is lowest in ωB97M-V, unless all three other functionals put another lower. PBE0, and r²SCAN more so, tend to spread a hole or an extra electron too widely, which makes such ions too stable. An anion counts only if it holds its electron, in ωB97M-V and at its own structure, since the energy of one that doesn't depends on the basis.", "shared_terms": "Every method's value includes the same spin–orbit shift, from two-component X2C with Boettger's screening, in a split-valence basis, with 30% exact and 70% non-collinear Slater exchange, whose spin part is scaled where a transition metal's spin would otherwise change. In tests that scaling itself lowered a state by up to 0.14 eV (2% of an ionisation energy), and which states had it isn't recorded. The shift can also miss much of a degenerate level's lowering, which matters most in small radicals of heavy metals. Adiabatic values and thresholds are for 0 K, with the same unscaled zero-point energies. Vertical ones have none. An affinity is positive where the anion lies below the neutral.", "neutrals_whose_search_was_refined_in_PBE0-D3(BJ)_in_dft": ["Cr(CO)5(N2)", "Cr(CO)4(N2)", "CO", "Cr(CO)5", "N2"]}, "checks_against_measurements": ["On 24 measured vertical ionisation energies of transition metals' compounds (d⁰ and d¹⁰ halides and oxides, metallocenes and two carbonyls), ωB97M-V is off by a mean of 0.22 eV (2.3%), which passes the limit of 5% that was set beforehand, as do its trends. Its mean signed error is -0.7%, and its largest is 0.64 eV. Its differences between related molecules are 32% off, and 27 of the 30 that are clearly not zero have the right sign. The other methods' mean errors are PBE0-D3(BJ) 3.5% on 24, r²SCAN-D4 4.2% on 24, B2GP-PLYP-D3(BJ) 4.2% on 24, CCSD(T) 1.6% on 16.", "On 23 measured adiabatic ionisation energies of transition metals' compounds (small oxides, carbonyls, Cp compounds and three monofluorides), ωB97M-V is off by a mean of 0.22 eV (2.9%), which passes the limit of 5% that was set beforehand, as do its trends. It had no case like this one, so this counts as unchecked.", "On 36 measured adiabatic electron affinities of transition metals' compounds (mostly oxides and carbonyls, with only two halides), ωB97M-V is off by a mean of 0.20 eV (9.8%), which passes the limit of 12% that was set beforehand, as do its trends. It had no case like this one, so this counts as unchecked.", "On 14 measured vertical detachment energies (two thirds of them of metal halides' closed-shell anions), ωB97M-V is off by a mean of 0.13 eV (2.7%), but that is too few to judge. It gave no value for 1 more. Its mean signed error is -2.0%, and its largest is 0.22 eV. Its differences between related molecules are 17% off, and 5 of the 5 that are clearly not zero have the right sign. The other methods' mean errors are PBE0-D3(BJ) 11.1% on 14, r²SCAN-D4 15.0% on 14, B2GP-PLYP-D3(BJ) 5.4% on 14, CCSD(T) 1.2% on 14.", "On 16 measured thresholds of dissociative ionisation (of halomethanes, three hydrides and three carbonyls), ωB97M-V is off by a mean of 0.25 eV (2.1%), which passes the limit of 3% that was set beforehand, as do its trends. Its mean signed error is -2.1%, and its largest is 0.86 eV. Its differences between related molecules are 8% off, and 20 of the 21 that are clearly not zero have the right sign. The other methods' mean errors are PBE0-D3(BJ) 0.8% on 16, r²SCAN-D4 2.1% on 16, B2GP-PLYP-D3(BJ) 4.0% on 16, CCSD(T) 1.0% on 14.", "Vertical affinities and the other thresholds have no check of their own."], "check_of_the_search": "120 of these molecules, of up to 25 atoms, were drawn at random and calculated again from other starts, with twice the search. Of 63 main-group ones, 59 kept their ionisation energies and adiabatic affinity within 0.05 eV (about 0.5% of an ionisation energy), and in 1 a value changed by over 0.2 eV or only one search found the ion. Of 57 with a transition metal, 54 kept their ionisation energies and adiabatic affinity within 0.05 eV (about 0.5% of an ionisation energy), and in none a value changed by over 0.2 eV or only one search found the ion.", "check_in_a_second_code": "Psi4 1.11 repeated ωB97M-V's single points for 56 small molecules drawn at random, from its own first guess and with no search for the electronic state. Of 99 adiabatic ionisation energies and affinities, 88 agree within 0.02 eV (about 0.2% of an ionisation energy, or 1% of an affinity), and 9 differ by over 0.1 eV. In 8 of those Psi4's total energies are the higher, as they would be if it stopped in a higher state. The median difference is 0.3 meV. ", "doubts": ["Some of these results are doubtful; see the notes after them."], "ionisation": {"vertical_ionisation_energy": {"eV": {"ωB97M-V": 7.91, "PBE0-D3(BJ)": 8.25, "r²SCAN-D4": 8.52, "B2GP-PLYP-D3(BJ)": 9.05}, "agreement": "They agree on its sign, and span 1.14 eV (14% of ωB97M-V's).", "of_which_eV": {"spin–orbit": 0.0}}, "adiabatic_ionisation_energy": {"eV": {"ωB97M-V": 7.44, "PBE0-D3(BJ)": 8.0, "r²SCAN-D4": 8.38, "B2GP-PLYP-D3(BJ)": 8.96}, "agreement": "They agree on its sign, and span 1.52 eV (20% of ωB97M-V's).", "of_which_eV": {"zero-point": -0.06, "spin–orbit": 0.0}}, "the_ion's_relaxation_from_the_neutral's_structure_in_ωB97M-V_eV": -0.41, "the_orbital_that_is_emptied_in_ωB97M-V": {"percent_on": {"Cr 3d": 70, "O 2p": 15, "C 2p": 9, "N 2p": 4}, "rms_radius_Å": 1.7, "without_that_electron_it_is_a": "doublet"}}, "attachment": {"adiabatic_electron_affinity": {"the_ion_is": "loosely held pieces", "eV": {"ωB97M-V": 1.13, "PBE0-D3(BJ)": 1.33, "r²SCAN-D4": 1.47, "B2GP-PLYP-D3(BJ)": 0.71}, "agreement": "They agree on its sign, and span 0.76 eV (67% of ωB97M-V's).", "of_which_eV": {"zero-point": 0.1, "spin–orbit": 0.0}}, "anion's_vertical_detachment_energy": {"the_ion_is": "loosely held pieces", "eV": {"ωB97M-V": 2.26, "PBE0-D3(BJ)": 2.52, "r²SCAN-D4": 2.64, "B2GP-PLYP-D3(BJ)": 2.05}, "agreement": "They agree on its sign, and span 0.59 eV (26% of ωB97M-V's).", "of_which_eV": {"spin–orbit": 0.0}}, "the_extra_electron's_orbital_in_the_relaxed_anion_in_ωB97M-V": {"percent_on": {"C 2p": 41, "Cr 3d": 30, "O 2p": 19, "beyond the free atoms' filled and partly filled shells": 5}, "rms_radius_Å": 2.0, "without_that_electron_it_is_a": "singlet"}, "notes": ["At the neutral's structure, Cr(CO)5(N2)⁻ isn't bound in these calculations, so no vertical affinity is given.", "Cr(CO)5(N2)⁻ has 1 stretched or broken Cr–N bond (4.40 Å). Without the long bond, its pieces are C5CrO5 (Hirshfeld charge -1.00) and N2 (Hirshfeld charge +0.00).", "A spectrum is unlikely to show the adiabatic value, since that form is so unlike the neutral, and a barrier may lie between them.", "In the search's def2-SVP, the lowest form with the neutral's bonds is a doublet 0.6 eV higher, which may not be a minimum."]}, "breaking": {"a_threshold_is": "The least energy that an electron has to bring, for two parts at rest in their lowest forms. An ion can appear later than that, since no barrier or rate of breaking is calculated, and attachment happens only at the molecule's resonances, which aren't calculated either. A negative threshold means that the step gives out energy. To break a bond into neutrals or an ion pair, an electron usually has to excite the molecule first, which can take several eV more than the energy given. Only the breaks that are listed were calculated, and another, such as one within a ligand or the loss of H2 or HX, may need less.", "breaks": [{"parts": [{"species": "Cr(CO)4(N2)", "name": "tetracarbonyl(dinitrogen)chromium", "spins": {"Cr(CO)4(N2)": "singlet", "Cr(CO)4(N2)⁺": "quartet", "Cr(CO)4(N2)⁻": "doublet"}, "in_ωB97M-V_eV": {"adiabatic ionisation energy": 6.92, "adiabatic electron affinity": 1.64}}, {"species": "CO", "name": "carbon monoxide", "spins": {"CO": "singlet", "CO⁺": "doublet"}, "in_ωB97M-V_eV": {"adiabatic ionisation energy": 14.21}, "notes": ["No form of CO⁻ was found that holds its electron and lies less than 1 eV above CO, in ωB97X-D3(BJ) and without zero-point energy."]}], "thresholds": [{"bond dissociation energy at 0 K": "Cr(CO)5(N2) → Cr(CO)4(N2) + CO", "eV": {"ωB97M-V": 1.54, "PBE0-D3(BJ)": 1.76, "r²SCAN-D4": 1.82, "B2GP-PLYP-D3(BJ)": 1.88}, "agreement": "They agree on its sign, and span 0.34 eV (22% of ωB97M-V's).", "of_which_eV": {"zero-point": -0.11, "spin–orbit": 0.0}}, {"dissociative ionisation": "e⁻ + Cr(CO)5(N2) → Cr(CO)4(N2)⁺ + CO + 2 e⁻", "eV": {"ωB97M-V": 8.46, "PBE0-D3(BJ)": 9.25, "r²SCAN-D4": 10.03, "B2GP-PLYP-D3(BJ)": 10.7}, "agreement": "They agree on its sign, and span 2.24 eV (26% of ωB97M-V's).", "of_which_eV": {"zero-point": -0.21, "spin–orbit": 0.0}, "dissociation_energy_of_Cr(CO)5(N2)⁺_into_these_in_ωB97M-V_eV": 1.02}, {"dissociative ionisation": "e⁻ + Cr(CO)5(N2) → Cr(CO)4(N2) + CO⁺ + 2 e⁻", "eV": {"ωB97M-V": 15.75, "PBE0-D3(BJ)": 15.74, "r²SCAN-D4": 15.66, "B2GP-PLYP-D3(BJ)": 15.91}, "agreement": "They agree on its sign, and span 0.25 eV (2% of ωB97M-V's).", "of_which_eV": {"zero-point": -0.1, "spin–orbit": 0.0}, "dissociation_energy_of_Cr(CO)5(N2)⁺_into_these_in_ωB97M-V_eV": 8.32}, {"dissociative attachment": "e⁻ + Cr(CO)5(N2) → Cr(CO)4(N2)⁻ + CO", "eV": {"ωB97M-V": -0.11, "PBE0-D3(BJ)": -0.28, "r²SCAN-D4": -0.46, "B2GP-PLYP-D3(BJ)": 0.52}, "agreement": "They disagree on its sign, and span 0.98 eV (891% of ωB97M-V's).", "of_which_eV": {"zero-point": -0.13, "spin–orbit": 0.0}, "dissociation_energy_of_Cr(CO)5(N2)⁻_into_these_in_ωB97M-V_eV": 1.03}, {"ion pair": "e⁻ + Cr(CO)5(N2) → Cr(CO)4(N2)⁻ + CO⁺ + e⁻", "eV": {"ωB97M-V": 14.11, "PBE0-D3(BJ)": 13.7, "r²SCAN-D4": 13.37, "B2GP-PLYP-D3(BJ)": 14.54}, "agreement": "They agree on its sign, and span 1.17 eV (8% of ωB97M-V's).", "of_which_eV": {"zero-point": -0.12, "spin–orbit": 0.0}}]}, {"parts": [{"species": "Cr(CO)5", "name": "pentacarbonylchromium", "spins": {"Cr(CO)5": "singlet", "Cr(CO)5⁺": "doublet", "Cr(CO)5⁻": "doublet"}, "in_ωB97M-V_eV": {"adiabatic ionisation energy": 7.45, "adiabatic electron affinity": 1.89}}, {"species": "N2", "name": "nitrogen", "spins": {"N2": "singlet", "N2⁺": "doublet"}, "in_ωB97M-V_eV": {"adiabatic ionisation energy": 15.95}, "notes": ["No form of N2⁻ was found that holds its electron and lies less than 1 eV above N2, in ωB97X-D3(BJ) and without zero-point energy."]}], "thresholds": [{"bond dissociation energy at 0 K": "Cr(CO)5(N2) → Cr(CO)5 + N2", "eV": {"ωB97M-V": 0.8, "PBE0-D3(BJ)": 0.94, "r²SCAN-D4": 1.02, "B2GP-PLYP-D3(BJ)": 1.1}, "agreement": "They agree on its sign, and span 0.30 eV (38% of ωB97M-V's).", "of_which_eV": {"zero-point": -0.09, "spin–orbit": 0.0}}, {"dissociative ionisation": "e⁻ + Cr(CO)5(N2) → Cr(CO)5⁺ + N2 + 2 e⁻", "eV": {"ωB97M-V": 8.25, "PBE0-D3(BJ)": 8.91, "r²SCAN-D4": 9.39, "B2GP-PLYP-D3(BJ)": 9.97}, "agreement": "They agree on its sign, and span 1.72 eV (21% of ωB97M-V's).", "of_which_eV": {"zero-point": -0.14, "spin–orbit": 0.0}, "dissociation_energy_of_Cr(CO)5(N2)⁺_into_these_in_ωB97M-V_eV": 0.81}, {"dissociative ionisation": "e⁻ + Cr(CO)5(N2) → Cr(CO)5 + N2⁺ + 2 e⁻", "eV": {"ωB97M-V": 16.75, "PBE0-D3(BJ)": 16.67, "r²SCAN-D4": 16.58, "B2GP-PLYP-D3(BJ)": 16.67}, "agreement": "They agree on its sign, and span 0.17 eV (1% of ωB97M-V's).", "of_which_eV": {"zero-point": -0.1, "spin–orbit": 0.0}, "dissociation_energy_of_Cr(CO)5(N2)⁺_into_these_in_ωB97M-V_eV": 9.32}, {"dissociative attachment": "e⁻ + Cr(CO)5(N2) → Cr(CO)5⁻ + N2", "eV": {"ωB97M-V": -1.09, "PBE0-D3(BJ)": -1.28, "r²SCAN-D4": -1.4, "B2GP-PLYP-D3(BJ)": -0.69}, "agreement": "They agree on its sign, and span 0.71 eV (65% of ωB97M-V's).", "of_which_eV": {"zero-point": -0.11, "spin–orbit": 0.0}, "dissociation_energy_of_Cr(CO)5(N2)⁻_into_these_in_ωB97M-V_eV": 0.04}, {"ion pair": "e⁻ + Cr(CO)5(N2) → Cr(CO)5⁻ + N2⁺ + e⁻", "eV": {"ωB97M-V": 14.87, "PBE0-D3(BJ)": 14.45, "r²SCAN-D4": 14.16, "B2GP-PLYP-D3(BJ)": 14.87}, "agreement": "They agree on its sign, and span 0.71 eV (5% of ωB97M-V's).", "of_which_eV": {"zero-point": -0.12, "spin–orbit": 0.0}}]}], "notes": ["In ωB97M-V the lowest dissociative ionisation here is e⁻ + Cr(CO)5(N2) → Cr(CO)5⁺ + N2 + 2 e⁻, at 8.25 eV. It's the lowest in the other methods too.", "In ωB97M-V the lowest dissociative attachment here is e⁻ + Cr(CO)5(N2) → Cr(CO)5⁻ + N2, at -1.09 eV. It's the lowest in the other methods too."]}, "structures": [{"species": "Cr(CO)5(N2)", "spin": "singlet", "in_ωB97X-D3(BJ)": {"parts": [{"part": "Cr", "count": 1, "Hirshfeld_charge_e": 0.2}, {"part": "CO", "count": 1, "distances_Å": {"Cr–C": 1.876}, "Hirshfeld_charge_e": -0.08}, {"part": "CO", "count": 4, "distances_Å": {"Cr–C": 1.914}, "Hirshfeld_charge_e": -0.04}, {"part": "N2", "count": 1, "distances_Å": {"Cr–N": 2.021}, "Hirshfeld_charge_e": 0.03}], "angles_degrees": {"C–Cr–C": [89, 90, 179], "C–Cr–N": [91, 180]}, "zero_point_energy_eV": 1.4, "atoms_Å": "Cr 0.000 0.000 0.000; C 0.126 1.111 -1.506; O 0.199 1.788 -2.427; C -1.506 -0.871 -0.799; O -2.399 -1.368 -1.307; C -1.172 1.277 0.813; O -1.867 2.061 1.264; C 1.173 -1.251 -0.850; O 1.874 -1.972 -1.390; C 1.510 0.897 0.762; O 2.413 1.454 1.182; N -0.139 -1.195 1.623; N -0.214 -1.843 2.503"}}, {"species": "Cr(CO)5(N2)⁺", "spin": "doublet", "⟨S²⟩_in_ωB97M-V": 0.76, "spins_relaxed": ["doublet", "quartet"], "starts_relaxed": {"by the learned potential": 36, "by DFT": 3}, "in_ωB97X-D3(BJ)": {"parts": [{"part": "Cr", "count": 1, "Hirshfeld_charge_e": 0.31, "Hirshfeld_spin": 0.88}, {"part": "CO", "count": 1, "distances_Å": {"Cr–C": 1.996}, "Hirshfeld_charge_e": 0.13, "Hirshfeld_spin": 0.05}, {"part": "CO", "count": 4, "distances_Å": {"Cr–C": 1.99}, "Hirshfeld_charge_e": 0.1, "Hirshfeld_spin": 0.01}, {"part": "N2", "count": 1, "distances_Å": {"Cr–N": 2.093}, "Hirshfeld_charge_e": 0.15, "Hirshfeld_spin": 0.03}], "angles_degrees": {"C–Cr–C": [85, 90, 95, 180], "C–Cr–N": [90, 180]}, "zero_point_energy_eV": 1.335, "atoms_Å": "Cr 0.000 0.000 0.000; C -1.608 -0.328 1.137; O -2.515 -0.518 1.776; C -0.731 -1.225 -1.387; O -1.150 -1.936 -2.155; C -0.859 1.629 -0.753; O -1.351 2.560 -1.157; C 0.733 1.224 1.386; O 1.128 1.929 2.172; C 0.860 -1.629 0.752; O 1.325 -2.565 1.175; N 1.687 0.342 -1.191; N 2.566 0.522 -1.812"}}, {"species": "Cr(CO)5(N2)⁻", "spin": "doublet", "⟨S²⟩_in_ωB97M-V": 0.76, "spins_relaxed": ["doublet", "quartet"], "starts_relaxed": {"by the learned potential": 28, "by DFT": 5}, "in_ωB97X-D3(BJ)": {"parts": [{"part": "Cr", "count": 1, "Hirshfeld_charge_e": 0.13, "Hirshfeld_spin": 0.33}, {"part": "CO", "count": 1, "distances_Å": {"Cr–C": 1.813}, "Hirshfeld_charge_e": -0.26, "Hirshfeld_spin": -0.01}, {"part": "CO", "count": 4, "distances_Å": {"Cr–C": 1.876}, "Hirshfeld_charge_e": -0.22, "Hirshfeld_spin": 0.17}, {"part": "N2", "count": 1, "distances_Å": {"Cr–N": 4.404}, "Hirshfeld_charge_e": 0.0, "Hirshfeld_spin": 0.01}], "angles_degrees": {"C–Cr–C": [89, 90, 95, 96, 168, 169], "C–Cr–N": [52, 53, 119, 120, 129]}, "zero_point_energy_eV": 1.305, "atoms_Å": "Cr 0.000 0.000 0.000; C 0.098 0.281 -1.789; O 0.160 0.461 -2.938; C -1.454 -1.183 -0.070; O -2.352 -1.915 -0.132; C -1.194 1.412 0.333; O -1.933 2.288 0.510; C 1.173 -1.463 0.009; O 1.900 -2.368 -0.010; C 1.434 1.125 0.454; O 2.324 1.824 0.709; N -0.467 -3.798 2.181; N -0.484 -4.423 1.287"}}], "notes_on_the_results": {"doubts": ["ωB97M-V lies 0.79 eV outside the other functionals' range for e⁻ + Cr(CO)5(N2) → Cr(CO)4(N2)⁺ + CO + 2 e⁻ (and over 0.3 eV for the vertical ionisation energy, the adiabatic ionisation energy and 1 more threshold), so the main value is unsure. In smaller compounds of transition metals where it did so, CCSD(T) usually lay towards the others.", "The double hybrid lies 0.68 eV outside the other functionals' range for e⁻ + Cr(CO)5(N2) → Cr(CO)4(N2)⁺ + CO + 2 e⁻ (and over 0.6 eV for 1 more threshold). Either side may be wrong, as where one determinant describes a species badly.", "In the reference determinant of B2GP-PLYP-D3(BJ), Cr(CO)5(N2)⁻ is a mixture of spins (⟨S²⟩ is 1.08, against 0.75 for a pure doublet), which makes B2GP-PLYP-D3(BJ) less sure.", "The methods disagree on the spin of Cr(CO)4(N2)⁺: the doublet is lower in r²SCAN-D4 and B2GP-PLYP-D3(BJ), by up to 0.19 eV. The relaxed Cr(CO)4(N2)⁺ is taken as the quartet in every method.", "In the reference determinant of B2GP-PLYP-D3(BJ), Cr(CO)4(N2)⁺ is a mixture of spins (⟨S²⟩ is 4.06, against 3.75 for a pure quartet), which makes B2GP-PLYP-D3(BJ) less sure.", "In the reference determinant of B2GP-PLYP-D3(BJ), Cr(CO)4(N2)⁻ is a mixture of spins (⟨S²⟩ is 1.17, against 0.75 for a pure doublet), which makes B2GP-PLYP-D3(BJ) less sure.", "The methods disagree on the spin of Cr(CO)5⁺: the quartet is lower in ωB97M-V, by up to 0.03 eV. The relaxed Cr(CO)5⁺ is taken as the doublet in every method.", "In the reference determinant of B2GP-PLYP-D3(BJ), Cr(CO)5⁻ is a mixture of spins (⟨S²⟩ is 1.06, against 0.75 for a pure doublet), which makes B2GP-PLYP-D3(BJ) less sure."]}, "run_times": ["ωB97X-D3(BJ) relaxations of a neutral species, with its vibrations, and its single points in four functionals and with spin–orbit coupling, and its ions at that structure, its Hartree–Fock orbitals and its dipole in small fields, in PySCF (13 atoms): 1,495 s on 16 vCPUs (AMD EPYC).", "search over the ions' shapes, conformers and spins, with the learned potential OrbMol-v2, 3 runs (11 to 13 atoms): 66 to 94 s each on 4 vCPUs (AMD EPYC).", "ωB97X-D3(BJ) relaxations of a cation, with its vibrations, and its single points in four functionals and with spin–orbit coupling, in PySCF (13 atoms): 1,767 s on 16 vCPUs (Intel Xeon).", "ωB97X-D3(BJ) relaxations of an anion, with its vibrations, and its single points in four functionals and with spin–orbit coupling, in PySCF (13 atoms): 3,839 s on 16 vCPUs (AMD EPYC).", "ωB97X-D3(BJ) relaxations of a neutral species, with its vibrations, and its single points in four functionals and with spin–orbit coupling, and its ions at that structure, its Hartree–Fock orbitals and its dipole in small fields, in PySCF, 2 runs (11 atoms): 2,384 to 2,415 s each on 8 vCPUs (AMD EPYC).", "ωB97X-D3(BJ) relaxations of a cation, with its vibrations, and its single points in four functionals and with spin–orbit coupling, in PySCF, 2 runs (11 atoms): 3,398 to 3,759 s each on 8 vCPUs (AMD EPYC, Intel Xeon).", "ωB97X-D3(BJ) relaxations of an anion, with its vibrations, and its single points in four functionals and with spin–orbit coupling, in PySCF, 2 runs (11 atoms): 4,161 to 4,321 s each on 8 vCPUs (AMD EPYC).", "ωB97X-D3(BJ) relaxations of a neutral species, with its vibrations, and its single points in four functionals and with spin–orbit coupling, and its ions at that structure, its Hartree–Fock orbitals and its dipole in small fields, in PySCF, 2 runs (2 atoms): 21 to 27 s each on 4 vCPUs (AMD EPYC).", "ωB97X-D3(BJ) relaxations of a cation, with its vibrations, and its single points in four functionals and with spin–orbit coupling, in PySCF, 2 runs (2 atoms): 26 to 27 s each on 4 vCPUs (AMD EPYC).", "ωB97X-D3(BJ) relaxations of an anion, in PySCF, 2 runs (2 atoms): 14 s each on 4 vCPUs (AMD EPYC)."]}